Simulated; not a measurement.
{"material": "amorphous Al₆₂Lu₃₈ oxide", "nominal_atomic_percent": {"Al": 24.8, "Lu": 15.2, "O": 60.0}, "how_its_cells_were_made": "The learned potential PET-MAD-S 1.6 cooled 6 melts of about 100 atoms (starting temperature 3500 to 4200 K) at 77 to 93 K/ps, with its pressure corrected to DFT's, to 45% of their starting temperature, and then to 300 K in a few ps. VASP, in r²SCAN+rVV10 without spin, then relaxed each glass's atoms and volume at 0 K. Springs kept the hot anions from pairing. So fast a quench leaves more disorder than a real glass has, and the composition may really crystallise or unmix.", "cell": "Number 6 of 6. One cell's values scatter about the glass's.", "atoms_in_the_cell": {"Al": 25, "Lu": 15, "O": 60}, "structure": {"method": "A learned potential's quench, last relaxed in r²SCAN+rVV10 by our DFT code.", "cubic_cell_side_angstrom": 10.719, "positions_angstrom": {"Al": [[10.6, 4.47, 6.23], [2.26, 6.37, 5.92], [1.33, 1.27, 0.7], [4.79, 6.25, 4.84], [6.36, 4.48, 2.37], [3.65, 0.83, 9.14], [1.2, 7.54, 0.06], [4.95, 9.34, 4.17], [5.38, 9.44, 7.19], [3.01, 0.03, 6.49], [7.43, 7.32, 5.83], [2.99, 6.68, 2.43], [9.08, 2.03, 1.16], [1.31, 4.09, 2.21], [3.0, 8.38, 8.19], [8.84, 7.95, 0.21], [10.06, 5.11, 0.4], [8.06, 9.02, 7.8], [2.73, 0.18, 3.37], [6.45, 9.11, 10.07], [8.86, 1.98, 6.31], [1.23, 5.46, 8.49], [8.69, 5.87, 8.54], [5.24, 6.58, 0.19], [8.89, 3.93, 3.88]], "Lu": [[0.26, 9.31, 6.0], [8.23, 9.95, 4.19], [3.31, 3.75, 10.47], [6.68, 2.94, 9.18], [5.34, 5.94, 8.01], [3.48, 9.39, 0.89], [6.19, 0.78, 1.67], [7.16, 7.21, 2.61], [9.04, 0.44, 9.31], [10.32, 9.78, 1.82], [3.87, 3.11, 3.25], [10.4, 6.94, 3.63], [6.04, 3.78, 5.65], [0.26, 1.62, 4.24], [3.18, 3.41, 6.88]], "O": [[0.83, 5.87, 10.22], [6.26, 10.2, 3.4], [10.45, 2.73, 6.13], [3.09, 6.6, 4.21], [6.34, 5.72, 1.21], [8.27, 7.25, 7.47], [0.02, 5.25, 2.05], [8.6, 0.32, 2.24], [5.28, 3.61, 7.6], [6.39, 5.94, 5.92], [1.3, 0.41, 2.3], [4.54, 10.16, 5.72], [2.02, 9.41, 7.06], [1.61, 7.63, 1.81], [4.63, 2.16, 9.82], [8.17, 1.9, 7.91], [3.49, 9.36, 3.18], [1.98, 0.4, 4.99], [2.51, 0.45, 10.46], [10.36, 0.94, 0.29], [3.91, 1.12, 2.49], [9.88, 5.06, 4.77], [4.05, 10.03, 8.35], [7.95, 3.03, 5.17], [9.62, 2.68, 2.85], [6.59, 9.97, 8.4], [8.43, 7.64, 4.45], [10.56, 8.64, 10.7], [4.33, 2.64, 5.18], [5.77, 7.55, 9.55], [9.56, 9.89, 7.55], [3.95, 5.48, 6.23], [9.29, 0.6, 5.33], [2.91, 1.41, 7.59], [2.9, 4.92, 1.93], [9.0, 6.31, 10.24], [10.22, 5.19, 7.85], [9.23, 7.77, 1.98], [1.56, 2.97, 0.87], [7.66, 1.48, 0.04], [2.21, 4.02, 8.75], [5.61, 7.69, 4.19], [7.12, 8.35, 0.87], [5.3, 10.17, 0.24], [1.56, 4.76, 6.25], [10.4, 9.37, 3.89], [7.02, 9.03, 6.19], [1.68, 3.12, 3.63], [0.8, 7.33, 5.43], [4.27, 7.39, 1.42], [2.59, 8.26, 9.96], [4.51, 5.33, 9.93], [7.85, 5.03, 3.07], [9.3, 3.57, 0.26], [8.3, 9.11, 9.66], [4.52, 7.87, 7.23], [7.29, 4.89, 8.57], [2.12, 6.81, 7.76], [5.86, 2.89, 2.04], [5.25, 4.85, 3.76]]}}, "density": {"method": "The volume that VASP's r²SCAN+rVV10 gave after the learned potential's quench.", "known_error": "It was 4% from the measured density (root mean square) in 45 oxide glasses and dense films.", "g_per_cm3": 5.74}, "thermal_conductivity": {"method": "Calculated by the harmonic theory of Allen and Feldman, in r²SCAN+rVV10 without spin, by our plane-wave PAW DFT code. That relaxed the cell's atoms again at its volume, to 0.003 eV/Å, and found its force constants by perturbation theory, at 500 eV and Γ. They were interpolated to 4×4×4 wavevectors, with the long-ranged forces of the Born charges. A mode's diffusivity sums its couplings to the others by the heat flux, and we gave that sum's delta function a Gaussian's standard deviation of 1.3 meV, which is four spacings of the lower half of the modes. The modes have Bose–Einstein statistics, and the structure is frozen at every temperature. Anharmonicity, the long free paths of sound waves, any electrons' heat and a film's interfaces are left out.", "known_error": "It usually reads low, and it failed its check on films. For about 55 bulk oxide glasses at room temperature, it gave a median 0.8 of the measured value, and 0.65 to 1.1 for eight in ten. About a quarter of those were measured as diffusivities, which we multiplied by our own heat capacities. For 19 oxide and nitride films the median was 0.8 too, but that range was 0.5 to 1.6, and it predicted the changes between one laboratory's films no better than assuming none. In–Zn and In–Ga–Zn oxides read 0.45 to 0.75, and no oxide of Hf or Zr could be checked. Other temperatures are nearly unchecked, and the cold values can be much lower still, as Si₃N₄'s was at 100 K.", "at_300_k_w_per_m_k": 0.833, "along_x_y_and_z_at_300_k_w_per_m_k": [0.814, 0.769, 0.916], "by_temperature_w_per_m_k": {"100 K": 0.364, "150 K": 0.533, "200 K": 0.664, "250 K": 0.761, "300 K": 0.833, "400 K": 0.927, "500 K": 0.981, "600 K": 1.01}}, "dielectric_response": {"method": "Perturbation theory in r²SCAN+rVV10 by our DFT code, on a shifted 2×2×2 mesh, with the ions' part from the harmonic modes at Γ. One soft mode can dominate that part in a cell.", "known_error": "These weren't themselves checked against measurements. In 356 oxide cells both constants were a median 2% above those of a method in VASP, whose static constant erred by about 25% against measured oxides. That one was 1.6 to 1.8 times too high for five of nine films with much La or Zr, and only 0.4 to 0.6 of the four highest measured constants, those of Nb₂O₅, SrTa₂O₆, LaLuO₃ and a bismuth borate.", "electronic_dielectric_constant": 3.19, "static_dielectric_constant": 11.2, "mean_born_charges_e": {"Al": 2.74, "Lu": 3.47, "O": -2.01}}, "run_times": ["r²SCAN+rVV10 relaxation, perturbation theory with a field and Allen–Feldman sums in our DFT code (100 atoms): 505 s on 16 vCPUs (AMD EPYC)."]}